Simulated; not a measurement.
{"formula": "CdPdPt2O6", "space_group": "Cmmm", "property": "elastic stiffness", "method": {"name": "r²SCAN, from the stresses under strains of about 1% with the atoms relaxed, at 0 K", "program": "dft", "known_error": "In our tests of r²SCAN on semiconductors and insulators without moments, the bulk modulus was typically 6% from the measured one (167 crystals), and the shear modulus 4%, mostly too high (57)."}, "notes": ["The constants are the independent ones, in Voigt's notation, with x along a and y in the plane of a and b.", "The first three moduli are a polycrystal's, as Hill's means of Reuss's and Voigt's bounds, and they give the sound speeds and the Debye temperature. The hydrostatic bulk modulus is a single crystal's, in the limit of zero pressure. The minimum conductivity is Cahill's estimate of what vibrations alone would carry in the same solid fully disordered, at high temperature, and isn't the crystal's.", "An elastically stable crystal can still have unstable vibrations.", "The values leave out spin–orbit coupling.", "The remaining notes are on the crystal's structure and ground state.", "The gap of an oxide of Zn, Cd, In or tetravalent Sn in r²SCAN is often half the real one."], "structure": {"cell": {"a": 7.217, "b": 10.22, "c": 3.168}, "sites": [["Cd", "2a", 0, 0, 0], ["Pd", "2b", 0.5, 0, 0], ["Pt", "4f", 0.25, 0.25, 0.5], ["O", "4j", 0, 0.1628, 0.5], ["O", "8p", 0.2065, 0.37, 0]], "relaxed_in": "r²SCAN", "starting_structure": "a calculated one from the Open Quantum Materials Database"}, "values": {"bulk_modulus_GPa": 213, "shear_modulus_GPa": 72.9, "young_modulus_GPa": 196, "poisson_ratio": 0.35, "elastically_stable": true, "elastic_constants_GPa": {"C11": 373, "C12": 171, "C13": 119, "C22": 346, "C23": 153, "C33": 326, "C44": 37.0, "C55": 55.5, "C66": 104}, "density_g_per_cm3": 10.0, "hydrostatic_bulk_modulus_GPa": 213, "bulk_modulus_bounds_GPa": [213, 214], "shear_modulus_bounds_GPa": [66.5, 79.4], "universal_anisotropy_index": 0.97, "bulk_over_shear_modulus": 2.93, "young_moduli_along_x_y_z_GPa": [282, 234, 252], "linear_compressibilities_along_x_y_z_per_TPa": [1.46, 1.33, 1.91], "longitudinal_sound_speed_km_per_s": 5.57, "transverse_sound_speed_km_per_s": 2.7, "mean_sound_speed_km_per_s": 3.03, "debye_temperature_K": 398, "minimum_lattice_thermal_conductivity_W_per_m_K": 1.2}, "ground_state": {"method": "r²SCAN", "program": "dft", "energy_above_hull_meV_per_atom": 0, "magnetic_order": "none"}, "run_times": {"this_property": ["r²SCAN relaxation in a fixed cell for the elastic constants, 7 runs (10 atoms, 432 k-points): from 8 s (1 step) to 49 s (4 steps) on 16 vCPUs (Intel Xeon), summing to 2.6 min."]}}